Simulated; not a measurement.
{"formula": "Fe3Ga2", "space_group": "R-3m", "property": "magnetic moments under pressure", "method": {"name": "r²SCAN, from cells of slightly less and more volume with the shape and atoms relaxed, at 0 K", "program": "dft", "known_error": "In our tests of r²SCAN on three strongly magnetic metals, the net moment's fall with pressure was within 12% of the measured one in two of them, but three times too small in YFe₂, and in 29 crystals whose d ln m/d ln V was 1 or more, another meta-GGA found no magnetic order in half, and typically differed by a factor of two in the rest."}, "notes": ["The remaining notes are on the crystal's structure and ground state.", "r²SCAN puts the magnetic metals Cr, Fe and Co too low in energy beside many of their compounds, so one that has been made can seem unstable, most of all where that element is among its competing phases.", "r²SCAN can give a metal moments that are too large, or that the real one lacks, and can choose the wrong order."], "caution": "Some of these results are doubtful; see the notes after them.", "values": {"log_moment_slope_with_log_volume": 0.83, "hydrostatic_bulk_modulus_GPa": 118}, "structure": {"cell": {"a": 5.002, "c": 18.969}, "sites": [["Fe", "18h", 0.1651, 0.8349, 0.4435], ["Ga", "6c", 0, 0, 0.1039], ["Ga", "6c", 0, 0, 0.3317]], "relaxed_in": "r²SCAN", "starting_structure": "a calculated one, made by putting other elements into a structure from the Materials Project or the Crystallography Open Database and relaxing it with the learned potential PET-OMat"}, "ground_state": {"method": "r²SCAN", "program": "dft", "energy_above_hull_meV_per_atom": 64, "magnetic_order": "ferromagnetic"}, "notes_on_the_results": {"notes": ["With 2% less and more volume (steps of 0.02 in ln V), and the shape and atoms relaxed, in the same magnetic order, the pressure changes by +2.47 and −2.25 GPa, which is a bulk modulus of 118 GPa. Each 1% of volume changes a by 0.28% and c by 0.45%.", "The integral of the spin density's size, which is 1.62 μB per atom, changes by −1.68% when squeezed and by +1.66% when stretched, so d ln m/d ln V is 0.83. The net moment changes by −0.095 and +0.093 μB per formula unit.", "Its elastic constants didn't settle whether the structure is mechanically stable, and these results are for it with its symmetry kept.", "The remaining notes are on the crystal's structure and ground state.", "Another structure of this formula, one from Alexandria in space group R-3m too but with its atoms arranged differently, lies 15 meV per atom below the crystal."]}, "run_times": {"this_property": ["r²SCAN relaxation in a fixed cell, 7 runs (10 atoms, 700 k-points, spin-polarised): from 15 s (2 steps) to 24 s (3 steps) on 16 vCPUs (AMD EPYC), summing to 2.2 min."]}}